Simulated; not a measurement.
{"formula": "Zr2RuGe2", "space_group": "C2/m", "property": "optical response and colour of a metal", "method": {"name": "r²SCAN", "program": "dft", "known_error": "In our tests on 21 metals, its reflectance near 633 nm missed the measured one by 4 percentage points in the median, but by 19 to 28 in copper, TiN and AuAl₂, and in an earlier test by 38 in VN."}, "notes": ["The spectrum is that of independent particles, without local fields or spin–orbit coupling. The free electrons' damping isn't calculated, but taken as 0.1 eV. The transitions between bands are smeared by 0.1 eV, and their lifetimes, which would smooth peaks and dips, are left out.", "A reflectance is a flat surface's at normal incidence, and the colour is that of its mirror reflection in daylight. They and ε are means over polarisations. The film is free-standing and has that mean ε, and the sunlight is AM1.5G. The sphere is far smaller than the wavelength, and a value for a range is a mean over photon energy.", "The lowest plasmon is taken as the first energy at which ε₁ rises through zero with an ε₂ under 2, or under 5 if that zero is sharp. The strongest peak of energy loss can lie far higher. Over 8 eV ε₁ often grazes zero, so the plasmon can be many eV wide, and another zero could have counted. Its energy hasn't been tested against measurement."], "structure": {"cell": {"a": 10.194, "b": 4.093, "c": 9.69, "beta": 118.06}, "sites": [["Zr", "4i", 0.0021, 0, 0.326], ["Zr", "4i", 0.1822, 0, 0.1], ["Ru", "4i", 0.2786, 0, 0.627], ["Ge", "4i", 0.3578, 0, 0.4216], ["Ge", "4i", 0.4766, 0, 0.1224]], "relaxed_in": "r²SCAN", "starting_structure": "a calculated one from the Alexandria database"}, "values": {"unscreened_plasma_energy_of_free_electrons_eV": 2.61, "least_unscreened_plasma_energy_over_polarisations_eV": 2.4, "polarisation_of_plasmon_and_onset": "in the direction in which the crystal conducts best", "lowest_plasmon_eV": 18.78, "interband_onset_eV": null, "reflectance_percent": {"450 nm": 48, "550 nm": 49, "633 nm": 51, "650 nm": 50}, "permittivity_at_633_nm": {"ε1": 7.6, "ε2": 22}, "interband_ε2": {"0.5 eV": 40, "0.75 eV": 42, "1 eV": 29, "1.25 eV": 23, "1.5 eV": 20, "2 eV": 21, "3 eV": 15, "5 eV": 11}, "colour_CIELAB": {"L*": 76, "a*": 0, "b*": 2, "C*": 2}, "sunlight_absorbed_by_an_opaque_piece_percent": 48, "daylight_through_a_10_nm_film_percent": 23, "width_of_hyperbolic_range_eV": 0.0, "absorption_of_a_small_sphere_in_water_um2_per_um3": {"400 to 700 nm": 12, "700 to 1350 nm": 4.9}, "mean_interband_ε2_from_800_to_2500_nm": 31}, "ground_state": {"method": "r²SCAN", "program": "dft", "energy_above_hull_meV_per_atom": 60, "magnetic_order": "none"}, "notes_on_the_results": {"notes": ["The free electrons' plasma energy is 2.61 eV (2.9 at 16° from a, 2.5 along b and 2.4 at 12° from c). The plasmon is given for light polarised in the direction in which the crystal conducts best. That polarisation's ε₁ first rises through zero at 0.51 eV, but with an ε₂ of 33 that is too damped to count as a plasmon. The lowest zero that is sharp, or has little loss, is the plasmon at 18.78 eV.", "For light polarised in the direction in which the crystal conducts best, the ε₂ of the transitions between bands is already over 1 at 0.3 eV, the lowest energy that is looked at, so no onset is given. A clear window, in which it stays under 1 just above the plasmon, is looked for only where the plasmon lies under 5 eV.", "At 633 nm, depending on the polarisation, the reflectance runs from 49 to 53%, a contrast of 3 points by the unrounded values.", "The absorption of a small sphere of it in water has no strong, clear peak between 0.5 and 5 eV, but rises to 43 μm² per μm³ by 5 eV. The sphere's plasmon needs ε₁ near −3.5 and a small ε₂.", "From 4.48 eV to 5.15 eV, ε₁ is negative for one polarisation and positive for another, and that is the widest of several such stretches. But to count as hyperbolic it has to be larger in size than ε₂ in both, and no such range is 0.05 eV wide. Within that stretch it comes nearest at 4.76 eV, where ε is −0.36 + 11i at 51° from a and 1.8 + 12i along b."]}, "run_times": {"this_property": ["r²SCAN single point with independent-particle optics (10 atoms, 450 k-points, 153 bands, k·p interpolation between the k-points): 70 s on 16 vCPUs (Intel Xeon)."]}}